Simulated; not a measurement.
{"formula": "TiB", "space_group": "Pnma", "property": "relaxed structure and ground state", "method": {"name": "revPBE+D3", "program": "dft", "in_general": "The crystal is relaxed with density functional theory in a plane-wave PAW code, using revPBE+D3, with spin. That is revPBE, a GGA functional, with the D3(BJ) correction for dispersion forces. DFT starts from a learned potential's guess (PET-MAD or PET-OMat) where that lies near the starting structure, and from the starting structure too where the guess goes far. A few collinear magnetic orders are tried wherever a moment survives, and the relaxation keeps the starting symmetry unless such an order lowers it. All this is at 0 K, for perfectly ordered crystals, without zero-point energy, spin–orbit coupling or a Hubbard U."}, "structure": {"cell": {"a": 6.005, "b": 3.003, "c": 4.479}, "sites": [["Ti", "4c", 0.1767, 0.25, 0.1205], ["B", "4c", 0.0308, 0.25, 0.6011]], "relaxed_in": "revPBE+D3", "starting_structure": "a measured one from the Crystallography Open Database", "before_relaxation": {"space_group": "Pnma", "cell": {"a": 6.12, "b": 3.06, "c": 4.56}, "sites": [["Ti", "4c", 0.177, 0.25, 0.123], ["B", "4c", 0.029, 0.25, 0.603]]}}, "values": {"volume_Å3_per_atom": 10.1, "density_g_per_cm3": 4.82, "formation_energy_eV_per_atom": -0.942, "band_gap_eV": 0.0, "magnetic_order": "none"}, "measured": ["Measured at an unlisted temperature: a = 6.120 Å, b = 3.060 Å and c = 4.560 Å (Wyckoff, Crystal Structures, volume 1, 1963; COD 9008946). The relaxed volume is 5.4% smaller. In the measured cell, the relaxed fractional coordinates put every atom within 0.02 Å of its measured place."], "notes_on_the_results": {"notes": ["Relaxed TiB: space group Pnma, 8 atoms in the primitive cell, 10.10 Å³ per atom, 4.82 g/cm³", "Neighbours: Ti has 7 B at 2.31 to 2.49 Å and 10 Ti at 2.82 to 3.22 Å. B has 2 B at 1.79 Å (114° apart) and 7 Ti at 2.31 to 2.49 Å.", "Formation energy: −0.942 eV per atom, from ω-Ti (space group P6/mmm; revPBE+D3 puts this form 19 meV per atom lower than hcp Ti) and α-rhombohedral B (space group R-3m).", "Magnetism: no moments. No lower state came from starting with parallel spins.", "Band gap (revPBE+D3): none, so it is a metal. The density of states at the Fermi level, averaged over about 0.1 eV, is 0.47 per eV per atom."]}, "run_times": {"this_calculation": ["revPBE+D3 single point, 5 runs (8 atoms): from 4 s (400 k-points, spin-polarised, light settings) to 9 s (1,056 k-points) on 4 vCPUs (AMD EPYC), summing to 29 s.", "revPBE+D3 relaxation (8 atoms, 432 k-points, 6 steps): 13 s on 4 vCPUs (AMD EPYC).", "revPBE+D3 single point with band energies (8 atoms, 540 k-points, bands at 445 k-points): 6 s on 4 vCPUs (AMD EPYC).", "s-dftd3, D3 dispersion energies at several volumes (8 atoms): 1 s on 4 vCPUs (Intel Xeon).", "Together these used 3.3 vCPU-minutes."]}}